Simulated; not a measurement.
{"formula": "MnIn12", "space_group": "Im-3", "property": "magnetic moments under pressure", "method": {"name": "r²SCAN, from cells of slightly less and more volume with the shape and atoms relaxed, at 0 K", "program": "dft", "known_error": "In our tests of r²SCAN on three strongly magnetic metals, the net moment's fall with pressure was within 12% of the measured one in two of them, but three times too small in YFe₂, and in 29 crystals whose d ln m/d ln V was 1 or more, another meta-GGA found no magnetic order in half, and typically differed by a factor of two in the rest."}, "notes": ["The remaining notes are on the crystal's structure and ground state.", "r²SCAN can give a metal moments that are too large, or that the real one lacks, and can choose the wrong order."], "caution": "The crystal's structure or ground state is in some doubt; see the notes after the results.", "values": {"log_moment_slope_with_log_volume": 0.35, "hydrostatic_bulk_modulus_GPa": 42.8}, "structure": {"cell": {"a": 8.648}, "sites": [["Mn", "2a", 0, 0, 0], ["In", "24g", 0, 0.1863, 0.3074]], "relaxed_in": "r²SCAN", "starting_structure": "a guess, made by putting other elements into another crystal's structure, and relaxing or resizing it with learned potentials"}, "ground_state": {"method": "r²SCAN", "program": "dft", "energy_above_hull_meV_per_atom": 24, "magnetic_order": "antiferromagnetic", "kind_of_order_is_decided_in_this_method": false}, "notes_on_the_results": {"notes": ["With 2% less and more volume (steps of 0.02 in ln V), and the shape and atoms relaxed, in the same magnetic order, the pressure changes by +0.90 and −0.81 GPa, which is a bulk modulus of 42.8 GPa.", "The integral of the spin density's size, which is 0.39 μB per atom, changes by −0.74% when squeezed and by +0.67% when stretched, so d ln m/d ln V is 0.35.", "The remaining notes are on the crystal's structure and ground state.", "The magnetic order is undecided, since the orders that were compared may have ended in different structures or states."]}, "run_times": {"this_property": ["r²SCAN relaxation in a fixed cell, 3 runs (26 atoms, 128 k-points, spin-polarised): from 44 s (4 steps) to 80 s (3 steps) on 16 vCPUs (Intel Xeon), summing to 3.0 min."]}}